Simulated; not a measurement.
{"formula": "Ca10Si3O12(SO4)3F2", "space_group": "P-6", "property": "piezoelectric response", "method": {"name": "r²SCAN, from the Berry phases and stresses of strained cells, the Born charges and the vibrations at Γ, at 0 K", "program": "dft", "known_error": "In our tests of r²SCAN on three crystals like wurtzite, d₃₃ was 2 to 20% from the measured one, and a soft crystal's coefficients, or those whose electrons' and atoms' parts largely cancel, can be much further off."}, "notes": ["The remaining notes are on the crystal's structure and ground state.", "The gap in r²SCAN is typically 20 to 30% too narrow, by our tests."], "caution": "Some of these results are doubtful; see the notes after them.", "values": {"largest_longitudinal_e_C_per_m2": null, "largest_longitudinal_d_pC_per_N": null, "largest_shear_d_pC_per_N": null, "size_of_hydrostatic_d_pC_per_N": null, "largest_longitudinal_g_mV_m_per_N": null, "largest_thickness_coupling_k2_percent": null, "largest_shear_thickness_coupling_k2_percent": null, "largest_clamped_film_e31f_C_per_m2": null, "largest_harvesting_figure_GPa": null, "e_C_per_m2": null, "d_pC_per_N": null}, "structure": {"cell": {"a": 9.408, "c": 6.916}, "sites": [["Ca", "2g", 0, 0, 0.2243], ["Ca", "2h", "1/3", "2/3", 0.227], ["Ca", "3j", 0.4224, 0.0857, 0], ["Ca", "3k", 0.4308, 0.3462, 0.5], ["Si", "3j", 0.056, 0.6959, 0], ["S", "3k", 0.0433, 0.3003, 0.5], ["O", "3j", 0.1928, 0.1606, 0], ["O", "3j", 0.197, 0.453, 0], ["O", "3k", 0.074, 0.8677, 0.5], ["O", "3k", 0.1623, 0.4779, 0.5], ["O", "6l", 0.0014, 0.5788, 0.1922], ["O", "6l", 0.3153, 0.0644, 0.3288], ["F", "1e", "2/3", "1/3", 0], ["F", "1f", "2/3", "1/3", 0.5]], "relaxed_in": "r²SCAN", "starting_structure": "a calculated one from the Materials Project"}, "ground_state": {"method": "r²SCAN", "program": "dft", "energy_above_hull_meV_per_atom": 11, "magnetic_order": "none"}, "notes_on_the_results": {"notes": ["No reliable coefficients were found. The lowest vibration at Γ has a frequency of 27i cm⁻¹, which is within its error of zero, so the calculation can't tell whether the crystal would distort. That vibration's kinetic energy is 70% O and 26% Ca."]}, "run_times": {"this_property": ["r²SCAN DFPT Γ-point phonons, permittivity and Born charges with their ground state (42 atoms, 36 k-points, further k-points of its own for the field's response): 3.2 min on 16 vCPUs (AMD EPYC)."]}}